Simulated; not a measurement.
{"series": "On fluorides and fluorinated surfaces, a metal atom takes 1 acnac in exchange for the surface's halide", "what_changes": "the surface", "about": "These values are gathered from the members' own records, and the series may have further members that aren't given here. A pair of members is compared in the methods that have both. The methods disagree on it if two put it in opposite orders, each by more than any stated margin, and it's otherwise too close to tell if one is within that margin. Signs are counted likewise. A percentage is null where the mean size is within the margin. Agreement between methods doesn't show that they're right.", "quantities": [{"quantity": "the energy to take up the last ligand from its acid, in eV", "methods_and_checks": ["A model of a step in thermal atomic layer etching. Materials and reagents are varied systematically, so this pair needn't be a known or workable etch. Each value is the energy of its equation's right side less the left, so a large positive one is a very unfavourable step. What isn't in square brackets is a gas. Each gas is the one written molecule, though some would condense or form dimers, as those of Al and Ga do strongly. Plane-wave PAW DFT, with no zero-point terms. Learned potentials proposed the structures, r²SCAN+rVV10 converged them, and any other method is a single point on those. RPBE has no dispersion term, so can put a state that dispersion binds, as it does a large adsorbed molecule, far too high. This sort missed our check against the temperatures at which chlorosilanes and TiCl₄ begin to etch fluoride powders, which tests only an order. Over 17 cases, the energy of an atom's whole removal from one flat face in r²SCAN+rVV10 put 28 of 38 like pairs (74%) in the measured order, where the mark was 75% and chance gives 50%. Those cases rest on seven slabs, and no other ligand or sort of surface was tested. With two or more ligands on the atom, one search alone can miss a far lower form. "], "members": [{"member": "GaF₃(01-12) at its fivefold site", "note": "[surface] + Hacnac → [Ga with 1 acnac] + HF. With 1 acnac, 1 of the surface's own F has gone to a new site, and that state's energy includes this, on which the methods can differ much. acnac is 4-iminopent-2-en-2-olate.", "r²SCAN+rVV10": -1.43, "HSE06-D3(BJ)": -1.3, "rev-vdW-DF2": -1.22, "RPBE": -0.04, "ωB97M-V": -1.47}, {"member": "HfF₄(100)", "note": "[surface] + Hacnac → [Hf with 1 acnac] + HF. acnac is 4-iminopent-2-en-2-olate.", "r²SCAN+rVV10": -1.18, "HSE06-D3(BJ)": -1.17, "rev-vdW-DF2": -0.94, "RPBE": 0.03}, {"member": "InF₃(01-12)", "note": "[surface] + Hacnac → [In with 1 acnac] + HF. acnac is 4-iminopent-2-en-2-olate.", "r²SCAN+rVV10": -0.46, "HSE06-D3(BJ)": -0.48, "rev-vdW-DF2": -0.41, "RPBE": 0.3, "ωB97M-V": -0.52}, {"member": "LaF₃(0001)", "note": "[surface] + Hacnac → [La with 1 acnac] + HF. acnac is 4-iminopent-2-en-2-olate.", "r²SCAN+rVV10": 0.24, "HSE06-D3(BJ)": 0.1, "rev-vdW-DF2": 0.34, "RPBE": 1.1, "ωB97M-V": 0.13}, {"member": "LiF(100)", "note": "[surface] + Hacnac → [Li with 1 acnac] + HF. acnac is 4-iminopent-2-en-2-olate.", "r²SCAN+rVV10": 1.45, "HSE06-D3(BJ)": 1.2, "rev-vdW-DF2": 1.45, "RPBE": 1.81, "ωB97M-V": 1.36}, {"member": "MgF₂(110)", "note": "[surface] + Hacnac → [Mg with 1 acnac] + HF. acnac is 4-iminopent-2-en-2-olate.", "r²SCAN+rVV10": -0.13, "HSE06-D3(BJ)": -0.25, "rev-vdW-DF2": -0.02, "RPBE": 0.65, "ωB97M-V": -0.22}, {"member": "ScF₃(100) at its fivefold site", "note": "[surface] + Hacnac → [Sc with 1 acnac] + HF. acnac is 4-iminopent-2-en-2-olate. Its own record lists a doubt.", "r²SCAN+rVV10": -0.48, "HSE06-D3(BJ)": -0.44, "rev-vdW-DF2": -0.3, "RPBE": 0.46, "ωB97M-V": -0.59}, {"member": "SnF₄(001)", "note": "[surface] + Hacnac → [Sn with 1 acnac] + HF. acnac is 4-iminopent-2-en-2-olate.", "r²SCAN+rVV10": -0.79, "HSE06-D3(BJ)": -0.76, "rev-vdW-DF2": -0.79, "RPBE": -0.03, "ωB97M-V": -0.87}, {"member": "SrF₂(111)", "note": "[surface] + Hacnac → [Sr with 1 acnac] + HF. acnac is 4-iminopent-2-en-2-olate.", "r²SCAN+rVV10": 0.92, "HSE06-D3(BJ)": 0.73, "rev-vdW-DF2": 0.97, "RPBE": 1.47, "ωB97M-V": 0.85}, {"member": "ZnF₂(110)", "note": "[surface] + Hacnac → [Zn with 1 acnac] + HF. acnac is 4-iminopent-2-en-2-olate.", "r²SCAN+rVV10": -0.63, "HSE06-D3(BJ)": -0.6, "rev-vdW-DF2": -0.47, "RPBE": 0.4, "ωB97M-V": -0.65}, {"member": "fluorinated monoclinic HfO₂(-111), with 18.3 F per nm²", "note": "[surface] + Hacnac → [Hf with 1 acnac] + HF. It starts from a rebuilt surface, 1.19 eV below the prepared one in r²SCAN+rVV10, in which the Hf atom has already come out onto the surface, 6.3 Å from its site, and has 6 F as neighbours. An O and an F have also traded sites 8 Å from that atom, which gives 0.2 eV of that gain. With 1 acnac, 1 of the surface's own O has changed site. That state's energy includes this, on which the methods can differ much. acnac is 4-iminopent-2-en-2-olate. The whole face can rebuild to a lower form. Its own record lists a doubt.", "r²SCAN+rVV10": -1.07, "HSE06-D3(BJ)": -1.1, "rev-vdW-DF2": -0.71, "RPBE": 0.7, "ωB97M-V": -1.14}, {"member": "fluorinated monoclinic ZrO₂(-111), with 18.0 F per nm²", "note": "[surface] + Hacnac → [Zr with 1 acnac] + HF. It starts from a rebuilt surface, 0.85 eV below the prepared one in r²SCAN+rVV10, in which the Zr atom has already come out onto the surface, 6.4 Å from its site, and has 6 F as neighbours. An O and an F have also traded sites 8 Å from that atom, which gives 0.2 eV of that gain. With 1 acnac, 1 of the surface's own O has changed site. That state's energy includes this, on which the methods can differ much. acnac is 4-iminopent-2-en-2-olate. The whole face can rebuild to a lower form. Its own record lists a doubt.", "r²SCAN+rVV10": -0.94, "HSE06-D3(BJ)": -1.13, "rev-vdW-DF2": -0.69, "ωB97M-V": -1.1}, {"member": "fluorinated rutile SnO₂(110), with 9.3 F per nm²", "note": "[surface] + Hacnac → [Sn with 1 acnac] + HF. acnac is 4-iminopent-2-en-2-olate. By a learned potential, the surface with 1 acnac on its Sn atom and 1 F fewer is metastable by about 0.3 eV. Its own record lists a doubt.", "r²SCAN+rVV10": 0.01, "HSE06-D3(BJ)": 0.0, "rev-vdW-DF2": 0.08, "RPBE": 1.19}, {"member": "fluorinated wurtzite ZnO(10-10), with 11.9 F per nm²", "note": "[surface] + Hacnac → [Zn with 1 acnac] + HF. With 1 acnac, 1 of the surface's own O has changed site. That state's energy includes this, on which the methods can differ much. With 1 acnac, the Zn atom has moved 4.7 Å from its site, and is already partly removed. acnac is 4-iminopent-2-en-2-olate. The whole face can rebuild to a lower form.", "HSE06-D3(BJ)": -0.83, "rev-vdW-DF2": -0.64, "RPBE": 0.72, "ωB97M-V": -1.05}, {"member": "fluorinated α-Al₂O₃(0001), with 10.2 F per nm²", "note": "[surface] + Hacnac → [Al with 1 acnac] + HF. It starts from a rebuilt surface, 0.97 eV below the prepared one in r²SCAN+rVV10, in which the Al atom has moved 5.5 Å and has 3 F and 3 O as neighbours. acnac is 4-iminopent-2-en-2-olate. Its own record lists a doubt.", "r²SCAN+rVV10": -1.67, "HSE06-D3(BJ)": -1.81, "rev-vdW-DF2": -1.55, "RPBE": -0.86, "ωB97M-V": -1.76}, {"member": "fluorinated α-Al₂O₃(0001), with 15.3 F per nm²", "note": "[surface] + Hacnac → [Al with 1 acnac] + HF. With 1 acnac, 1 of the surface's own O has changed site. That state's energy includes this, on which the methods can differ much. With 1 acnac, the Al atom has moved 2.5 Å from its site, and is already partly removed. acnac is 4-iminopent-2-en-2-olate. Its own record lists a doubt.", "r²SCAN+rVV10": 1.45, "HSE06-D3(BJ)": 1.37, "rev-vdW-DF2": 1.21, "RPBE": 1.1, "ωB97M-V": 1.32}, {"member": "fluorinated β-Ga₂O₃(010), with 11.6 F per nm²", "note": "[surface] + Hacnac → [Ga with 1 acnac] + HF. acnac is 4-iminopent-2-en-2-olate. The whole face can rebuild to a lower form.", "r²SCAN+rVV10": -1.35, "HSE06-D3(BJ)": -1.4, "rev-vdW-DF2": -1.16, "RPBE": -0.3, "ωB97M-V": -1.4}, {"member": "α-AlF₃(01-12) at its fivefold site", "note": "[surface] + Hacnac → [Al with 1 acnac] + HF. acnac is 4-iminopent-2-en-2-olate.", "r²SCAN+rVV10": -1.07, "HSE06-D3(BJ)": -1.0, "rev-vdW-DF2": -0.86, "RPBE": 0.18, "ωB97M-V": -1.13}, {"member": "α-AlF₃(01-12) at its sixfold site", "note": "[surface] + Hacnac → [Al with 1 acnac] + HF. acnac is 4-iminopent-2-en-2-olate.", "r²SCAN+rVV10": -1.03, "HSE06-D3(BJ)": -0.97, "rev-vdW-DF2": -0.81, "RPBE": 0.25, "ωB97M-V": -1.1}, {"member": "α-AlF₃(01-12) with one added AlF₃ unit", "note": "[surface] + Hacnac → [Al with 1 acnac] + HF. acnac is 4-iminopent-2-en-2-olate.", "r²SCAN+rVV10": -0.77, "HSE06-D3(BJ)": -0.76, "rev-vdW-DF2": -0.64, "RPBE": 0.5, "ωB97M-V": -1.0}, {"member": "α-cristobalite SiO₂(101) with 4.9 F per nm²", "note": "[surface] + Hacnac → [Si with 1 acnac] + HF. acnac is 4-iminopent-2-en-2-olate.", "r²SCAN+rVV10": 0.29, "HSE06-D3(BJ)": 0.2, "rev-vdW-DF2": 0.29, "RPBE": 1.01, "ωB97M-V": 0.2}, {"member": "β-Si₃N₄(0001) with 6.0 F and 6.0 NH per nm²", "note": "[surface] + Hacnac → [Si with 1 acnac] + HF. acnac is 4-iminopent-2-en-2-olate. Its own record lists a doubt.", "r²SCAN+rVV10": 0.69, "HSE06-D3(BJ)": 0.56, "rev-vdW-DF2": 0.7, "RPBE": 1.66, "ωB97M-V": 0.59}, {"member": "β-ZrF₄(100)", "note": "[surface] + Hacnac → [Zr with 1 acnac] + HF. acnac is 4-iminopent-2-en-2-olate.", "r²SCAN+rVV10": -1.01, "HSE06-D3(BJ)": -1.03, "rev-vdW-DF2": -0.8, "RPBE": 0.18, "ωB97M-V": -1.07}, {"member": "β-ZrF₄(100) with one added ZrF₄ unit", "note": "[surface] + Hacnac → [Zr with 1 acnac] + HF. It starts from a rebuilt surface, 0.06 eV below the prepared one in r²SCAN+rVV10, in which the Zr atom has 6 F as neighbours. HSE06-D3(BJ), rev-vdW-DF2 and above all RPBE put the prepared surface below the rebuilt one, which shifts their values wherever only one side is rebuilt. acnac is 4-iminopent-2-en-2-olate.", "r²SCAN+rVV10": -0.84, "HSE06-D3(BJ)": -1.21, "ωB97M-V": -0.9}]}, {"quantity": "the energy for the atom to leave with its ligands, in eV", "methods_and_checks": ["A model of a step in thermal atomic layer etching. Materials and reagents are varied systematically, so this pair needn't be a known or workable etch. Each value is the energy of its equation's right side less the left, so a large positive one is a very unfavourable step. What isn't in square brackets is a gas. Each gas is the one written molecule, though some would condense or form dimers, as those of Al and Ga do strongly. Plane-wave PAW DFT, with no zero-point terms. Learned potentials proposed the structures, r²SCAN+rVV10 converged them, and any other method is a single point on those. RPBE has no dispersion term, so can put a state that dispersion binds, as it does a large adsorbed molecule, far too high. This sort missed our check against the temperatures at which chlorosilanes and TiCl₄ begin to etch fluoride powders, which tests only an order. Over 17 cases, the energy of an atom's whole removal from one flat face in r²SCAN+rVV10 put 28 of 38 like pairs (74%) in the measured order, where the mark was 75% and chance gives 50%. Those cases rest on seven slabs, and no other ligand or sort of surface was tested. With two or more ligands on the atom, one search alone can miss a far lower form. "], "members": [{"member": "GaF₃(01-12) at its fivefold site", "note": "[Ga with 1 acnac] → [vacancy] + GaF₂(acnac). With 1 acnac, 1 of the surface's own F has gone to a new site, and that state's energy includes this, on which the methods can differ much. In r²SCAN+rVV10 the vacancy can heal by 1.1 eV.", "r²SCAN+rVV10": 5.02, "HSE06-D3(BJ)": 4.38, "rev-vdW-DF2": 3.96, "ωB97M-V": 4.86}, {"member": "HfF₄(100)", "note": "[Hf with 1 acnac] → [vacancy] + HfF₃(acnac).", "r²SCAN+rVV10": 4.57, "HSE06-D3(BJ)": 4.14, "rev-vdW-DF2": 3.49, "RPBE": 0.88, "ωB97M-V": 4.63}, {"member": "InF₃(01-12)", "note": "[In with 1 acnac] → [vacancy] + InF₂(acnac).", "r²SCAN+rVV10": 4.36, "HSE06-D3(BJ)": 3.91, "rev-vdW-DF2": 3.44, "RPBE": 1.57, "ωB97M-V": 4.2}, {"member": "LaF₃(0001)", "note": "[La with 1 acnac] → [vacancy] + LaF₂(acnac).", "r²SCAN+rVV10": 6.07, "HSE06-D3(BJ)": 5.7, "rev-vdW-DF2": 5.04, "RPBE": 2.12, "ωB97M-V": 6.27}, {"member": "LiF(100)", "note": "[Li with 1 acnac] → [vacancy] + Li(acnac).", "r²SCAN+rVV10": 2.42, "HSE06-D3(BJ)": 2.66, "rev-vdW-DF2": 2.11, "RPBE": 1.18, "ωB97M-V": 2.39}, {"member": "MgF₂(110)", "note": "[Mg with 1 acnac] → [vacancy] + MgF(acnac). In r²SCAN+rVV10 the vacancy can heal by 1.0 eV.", "r²SCAN+rVV10": 5.69, "HSE06-D3(BJ)": 5.53, "rev-vdW-DF2": 4.92, "RPBE": 3.26, "ωB97M-V": 5.54}, {"member": "ScF₃(100) at its fivefold site", "note": "[Sc with 1 acnac] → [vacancy] + ScF₂(acnac). In r²SCAN+rVV10 the vacancy can heal by 0.5 eV. Its own record lists a doubt.", "r²SCAN+rVV10": 4.92, "HSE06-D3(BJ)": 5.32, "rev-vdW-DF2": 4.56, "RPBE": 3.75, "ωB97M-V": 5.03}, {"member": "SnF₄(001)", "note": "[Sn with 1 acnac] → [vacancy] + SnF₃(acnac).", "r²SCAN+rVV10": 4.65, "HSE06-D3(BJ)": 4.11, "rev-vdW-DF2": 3.5, "RPBE": 1.2, "ωB97M-V": 4.47}, {"member": "SrF₂(111)", "note": "[Sr with 1 acnac] → [vacancy] + SrF(acnac).", "r²SCAN+rVV10": 5.83, "HSE06-D3(BJ)": 5.82, "rev-vdW-DF2": 5.26, "RPBE": 3.66, "ωB97M-V": 5.92}, {"member": "ZnF₂(110)", "note": "[Zn with 1 acnac] → [vacancy] + ZnF(acnac). In r²SCAN+rVV10 the vacancy can heal by 0.7 eV.", "r²SCAN+rVV10": 4.05, "HSE06-D3(BJ)": 3.58, "rev-vdW-DF2": 3.1, "RPBE": 1.12, "ωB97M-V": 3.89}, {"member": "fluorinated monoclinic HfO₂(-111), with 18.3 F per nm²", "note": "[Hf with 1 acnac] → [vacancy] + HfF₃(acnac). It starts from a rebuilt surface, 1.19 eV below the prepared one in r²SCAN+rVV10, in which the Hf atom has already come out onto the surface, 6.3 Å from its site, and has 6 F as neighbours. An O and an F have also traded sites 8 Å from that atom, which gives 0.2 eV of that gain. With 1 acnac, 1 of the surface's own O has changed site. That state's energy includes this, on which the methods can differ much. The whole face can rebuild to a lower form. Its own record lists a doubt.", "r²SCAN+rVV10": 3.6, "HSE06-D3(BJ)": 3.43, "rev-vdW-DF2": 2.76, "RPBE": 0.43, "ωB97M-V": 3.7}, {"member": "fluorinated monoclinic ZrO₂(-111), with 18.0 F per nm²", "note": "[Zr with 1 acnac] → [vacancy] + ZrF₃(acnac). It starts from a rebuilt surface, 0.85 eV below the prepared one in r²SCAN+rVV10, in which the Zr atom has already come out onto the surface, 6.4 Å from its site, and has 6 F as neighbours. An O and an F have also traded sites 8 Å from that atom, which gives 0.2 eV of that gain. With 1 acnac, 1 of the surface's own O has changed site. That state's energy includes this, on which the methods can differ much. The whole face can rebuild to a lower form. Its own record lists a doubt.", "r²SCAN+rVV10": 3.44, "HSE06-D3(BJ)": 3.42, "rev-vdW-DF2": 2.73, "RPBE": 0.41, "ωB97M-V": 3.61}, {"member": "fluorinated rutile SnO₂(110), with 9.3 F per nm²", "note": "[Sn with 1 acnac] → [vacancy] + SnF₃(acnac). By a learned potential, the surface with 1 acnac on its Sn atom and 1 F fewer is metastable by about 0.3 eV. Its own record lists a doubt.", "r²SCAN+rVV10": 5.24, "HSE06-D3(BJ)": 5.05, "rev-vdW-DF2": 4.05, "RPBE": 1.18}, {"member": "fluorinated wurtzite ZnO(10-10), with 11.9 F per nm²", "note": "[Zn with 1 acnac] → [vacancy] + ZnF(acnac). With 1 acnac, 1 of the surface's own O has changed site. That state's energy includes this, on which the methods can differ much. With 1 acnac, the Zn atom has moved 4.7 Å from its site, and is already partly removed. Around the vacancy, 1 of the surface's own O has changed site. That state's energy includes this, on which the methods can differ much. The whole face can rebuild to a lower form.", "r²SCAN+rVV10": 3.2, "HSE06-D3(BJ)": 2.81, "rev-vdW-DF2": 2.4, "RPBE": 0.37, "ωB97M-V": 3.12}, {"member": "fluorinated α-Al₂O₃(0001), with 10.2 F per nm²", "note": "[Al with 1 acnac] → [vacancy] + AlF₂(acnac). It starts from a rebuilt surface, 0.97 eV below the prepared one in r²SCAN+rVV10, in which the Al atom has moved 5.5 Å and has 3 F and 3 O as neighbours. Its own record lists a doubt.", "r²SCAN+rVV10": 5.04, "HSE06-D3(BJ)": 5.01, "rev-vdW-DF2": 4.49, "RPBE": 2.93, "ωB97M-V": 5.0}, {"member": "fluorinated α-Al₂O₃(0001), with 15.3 F per nm²", "note": "[Al with 1 acnac] → [vacancy] + AlF₂(acnac). With 1 acnac, 1 of the surface's own O has changed site. That state's energy includes this, on which the methods can differ much. With 1 acnac, the Al atom has moved 2.5 Å from its site, and is already partly removed. Its own record lists a doubt.", "r²SCAN+rVV10": 2.33, "HSE06-D3(BJ)": 2.14, "rev-vdW-DF2": 1.85, "RPBE": 0.56, "ωB97M-V": 2.28}, {"member": "fluorinated β-Ga₂O₃(010), with 11.6 F per nm²", "note": "[Ga with 1 acnac] → [vacancy] + GaF₂(acnac). In r²SCAN+rVV10 the vacancy can heal by 1.2 eV. The whole face can rebuild to a lower form.", "r²SCAN+rVV10": 5.16, "HSE06-D3(BJ)": 4.61, "rev-vdW-DF2": 4.15, "RPBE": 1.72, "ωB97M-V": 5.14}, {"member": "α-AlF₃(01-12) at its fivefold site", "note": "[Al with 1 acnac] → [vacancy] + AlF₂(acnac). In r²SCAN+rVV10 the vacancy can heal by 0.7 eV.", "r²SCAN+rVV10": 5.68, "HSE06-D3(BJ)": 5.14, "rev-vdW-DF2": 4.68, "RPBE": 2.27, "ωB97M-V": 5.53}, {"member": "α-AlF₃(01-12) at its sixfold site", "note": "[Al with 1 acnac] → [vacancy] + AlF₂(acnac). In r²SCAN+rVV10 the vacancy can heal by 0.8 eV.", "r²SCAN+rVV10": 5.71, "HSE06-D3(BJ)": 5.18, "rev-vdW-DF2": 4.68, "RPBE": 2.28, "ωB97M-V": 5.56}, {"member": "α-AlF₃(01-12) with one added AlF₃ unit", "note": "[Al with 1 acnac] → [vacancy] + AlF₂(acnac).", "r²SCAN+rVV10": 3.2, "HSE06-D3(BJ)": 2.86, "rev-vdW-DF2": 2.54, "ωB97M-V": 3.24}, {"member": "β-ZrF₄(100)", "note": "[Zr with 1 acnac] → [vacancy] + ZrF₃(acnac).", "r²SCAN+rVV10": 4.3, "HSE06-D3(BJ)": 3.95, "rev-vdW-DF2": 3.3, "RPBE": 0.67, "ωB97M-V": 4.36}, {"member": "β-ZrF₄(100) with one added ZrF₄ unit", "note": "[Zr with 1 acnac] → [vacancy] + ZrF₃(acnac). It starts from a rebuilt surface, 0.06 eV below the prepared one in r²SCAN+rVV10, in which the Zr atom has 6 F as neighbours. HSE06-D3(BJ), rev-vdW-DF2 and above all RPBE put the prepared surface below the rebuilt one, which shifts their values wherever only one side is rebuilt.", "r²SCAN+rVV10": 2.79, "HSE06-D3(BJ)": 2.58, "rev-vdW-DF2": 2.19, "RPBE": 0.57, "ωB97M-V": 2.82}]}, {"quantity": "the energy of the whole removal from this site, in eV", "methods_and_checks": ["A model of a step in thermal atomic layer etching. Materials and reagents are varied systematically, so this pair needn't be a known or workable etch. Each value is the energy of its equation's right side less the left, so a large positive one is a very unfavourable step. What isn't in square brackets is a gas. Each gas is the one written molecule, though some would condense or form dimers, as those of Al and Ga do strongly. Plane-wave PAW DFT, with no zero-point terms. Learned potentials proposed the structures, r²SCAN+rVV10 converged them, and any other method is a single point on those. RPBE has no dispersion term, so can put a state that dispersion binds, as it does a large adsorbed molecule, far too high. This sort missed our check against the temperatures at which chlorosilanes and TiCl₄ begin to etch fluoride powders, which tests only an order. Over 17 cases, the energy of an atom's whole removal from one flat face in r²SCAN+rVV10 put 28 of 38 like pairs (74%) in the measured order, where the mark was 75% and chance gives 50%. Those cases rest on seven slabs, and no other ligand or sort of surface was tested. With two or more ligands on the atom, one search alone can miss a far lower form. "], "members": [{"member": "GaF₃(01-12) at its fivefold site", "note": "[surface] + Hacnac → [vacancy] + GaF₂(acnac) + HF. In r²SCAN+rVV10 the vacancy can heal by 1.1 eV.", "r²SCAN+rVV10": 3.6, "HSE06-D3(BJ)": 3.08, "rev-vdW-DF2": 2.74, "RPBE": 1.49, "ωB97M-V": 3.39}, {"member": "HfF₄(100)", "note": "[surface] + Hacnac → [vacancy] + HfF₃(acnac) + HF.", "r²SCAN+rVV10": 3.39, "HSE06-D3(BJ)": 2.97, "rev-vdW-DF2": 2.55, "RPBE": 0.91, "ωB97M-V": 3.38}, {"member": "InF₃(01-12)", "note": "[surface] + Hacnac → [vacancy] + InF₂(acnac) + HF.", "r²SCAN+rVV10": 3.89, "HSE06-D3(BJ)": 3.43, "rev-vdW-DF2": 3.03, "RPBE": 1.87, "ωB97M-V": 3.68}, {"member": "LaF₃(0001)", "note": "[surface] + Hacnac → [vacancy] + LaF₂(acnac) + HF.", "r²SCAN+rVV10": 6.32, "HSE06-D3(BJ)": 5.79, "rev-vdW-DF2": 5.38, "RPBE": 3.22, "ωB97M-V": 6.41}, {"member": "LiF(100)", "note": "[surface] + Hacnac → [vacancy] + Li(acnac) + HF.", "r²SCAN+rVV10": 3.88, "HSE06-D3(BJ)": 3.87, "rev-vdW-DF2": 3.56, "RPBE": 2.99, "ωB97M-V": 3.75}, {"member": "MgF₂(110)", "note": "[surface] + Hacnac → [vacancy] + MgF(acnac) + HF. In r²SCAN+rVV10 the vacancy can heal by 1.0 eV.", "r²SCAN+rVV10": 5.57, "HSE06-D3(BJ)": 5.28, "rev-vdW-DF2": 4.89, "RPBE": 3.91, "ωB97M-V": 5.31}, {"member": "ScF₃(100) at its fivefold site", "note": "[surface] + Hacnac → [vacancy] + ScF₂(acnac) + HF. In r²SCAN+rVV10 the vacancy can heal by 0.5 eV. Its own record lists a doubt.", "r²SCAN+rVV10": 4.44, "HSE06-D3(BJ)": 4.88, "rev-vdW-DF2": 4.26, "RPBE": 4.21, "ωB97M-V": 4.44}, {"member": "SnF₄(001)", "note": "[surface] + Hacnac → [vacancy] + SnF₃(acnac) + HF.", "r²SCAN+rVV10": 3.86, "HSE06-D3(BJ)": 3.36, "rev-vdW-DF2": 2.72, "RPBE": 1.16, "ωB97M-V": 3.59}, {"member": "SrF₂(111)", "note": "[surface] + Hacnac → [vacancy] + SrF(acnac) + HF.", "r²SCAN+rVV10": 6.75, "HSE06-D3(BJ)": 6.55, "rev-vdW-DF2": 6.24, "RPBE": 5.13, "ωB97M-V": 6.76}, {"member": "ZnF₂(110)", "note": "[surface] + Hacnac → [vacancy] + ZnF(acnac) + HF. In r²SCAN+rVV10 the vacancy can heal by 0.7 eV.", "r²SCAN+rVV10": 3.42, "HSE06-D3(BJ)": 2.98, "rev-vdW-DF2": 2.63, "RPBE": 1.51, "ωB97M-V": 3.25}, {"member": "fluorinated monoclinic HfO₂(-111), with 18.3 F per nm²", "note": "[surface] + Hacnac → [vacancy] + HfF₃(acnac) + HF. It starts from a rebuilt surface, 1.19 eV below the prepared one in r²SCAN+rVV10, in which the Hf atom has already come out onto the surface, 6.3 Å from its site, and has 6 F as neighbours. An O and an F have also traded sites 8 Å from that atom, which gives 0.2 eV of that gain. The whole face can rebuild to a lower form. Its own record lists a doubt.", "r²SCAN+rVV10": 2.52, "HSE06-D3(BJ)": 2.33, "rev-vdW-DF2": 2.04, "RPBE": 1.13, "ωB97M-V": 2.56}, {"member": "fluorinated monoclinic ZrO₂(-111), with 18.0 F per nm²", "note": "[surface] + Hacnac → [vacancy] + ZrF₃(acnac) + HF. It starts from a rebuilt surface, 0.85 eV below the prepared one in r²SCAN+rVV10, in which the Zr atom has already come out onto the surface, 6.4 Å from its site, and has 6 F as neighbours. An O and an F have also traded sites 8 Å from that atom, which gives 0.2 eV of that gain. The whole face can rebuild to a lower form. Its own record lists a doubt.", "r²SCAN+rVV10": 2.5, "HSE06-D3(BJ)": 2.29, "rev-vdW-DF2": 2.04, "RPBE": 1.08, "ωB97M-V": 2.51}, {"member": "fluorinated rutile SnO₂(110), with 9.3 F per nm²", "note": "[surface] + Hacnac → [vacancy] + SnF₃(acnac) + HF. Its own record lists a doubt.", "r²SCAN+rVV10": 5.25, "HSE06-D3(BJ)": 5.05, "rev-vdW-DF2": 4.13, "RPBE": 2.37, "ωB97M-V": 5.28}, {"member": "fluorinated wurtzite ZnO(10-10), with 11.9 F per nm²", "note": "[surface] + Hacnac → [vacancy] + ZnF(acnac) + HF. Around the vacancy, 1 of the surface's own O has changed site. That state's energy includes this, on which the methods can differ much. The whole face can rebuild to a lower form.", "r²SCAN+rVV10": 2.15, "HSE06-D3(BJ)": 1.98, "rev-vdW-DF2": 1.76, "RPBE": 1.09, "ωB97M-V": 2.07}, {"member": "fluorinated α-Al₂O₃(0001), with 10.2 F per nm²", "note": "[surface] + Hacnac → [vacancy] + AlF₂(acnac) + HF. It starts from a rebuilt surface, 0.97 eV below the prepared one in r²SCAN+rVV10, in which the Al atom has moved 5.5 Å and has 3 F and 3 O as neighbours. Its own record lists a doubt.", "r²SCAN+rVV10": 3.37, "HSE06-D3(BJ)": 3.19, "rev-vdW-DF2": 2.94, "RPBE": 2.07, "ωB97M-V": 3.23}, {"member": "fluorinated α-Al₂O₃(0001), with 15.3 F per nm²", "note": "[surface] + Hacnac → [vacancy] + AlF₂(acnac) + HF. Its own record lists a doubt.", "r²SCAN+rVV10": 3.78, "HSE06-D3(BJ)": 3.51, "rev-vdW-DF2": 3.06, "RPBE": 1.66, "ωB97M-V": 3.6}, {"member": "fluorinated β-Ga₂O₃(010), with 11.6 F per nm²", "note": "[surface] + Hacnac → [vacancy] + GaF₂(acnac) + HF. In r²SCAN+rVV10 the vacancy can heal by 1.2 eV. The whole face can rebuild to a lower form.", "r²SCAN+rVV10": 3.81, "HSE06-D3(BJ)": 3.2, "rev-vdW-DF2": 2.99, "RPBE": 1.42, "ωB97M-V": 3.75}, {"member": "α-AlF₃(01-12) at its fivefold site", "note": "[surface] + Hacnac → [vacancy] + AlF₂(acnac) + HF. In r²SCAN+rVV10 the vacancy can heal by 0.7 eV.", "r²SCAN+rVV10": 4.61, "HSE06-D3(BJ)": 4.14, "rev-vdW-DF2": 3.81, "RPBE": 2.45, "ωB97M-V": 4.39}, {"member": "α-AlF₃(01-12) at its sixfold site", "note": "[surface] + Hacnac → [vacancy] + AlF₂(acnac) + HF. In r²SCAN+rVV10 the vacancy can heal by 0.8 eV.", "r²SCAN+rVV10": 4.68, "HSE06-D3(BJ)": 4.21, "rev-vdW-DF2": 3.87, "RPBE": 2.53, "ωB97M-V": 4.45}, {"member": "α-AlF₃(01-12) with one added AlF₃ unit", "note": "[surface] + Hacnac → [vacancy] + AlF₂(acnac) + HF.", "r²SCAN+rVV10": 2.43, "HSE06-D3(BJ)": 2.1, "rev-vdW-DF2": 1.91, "RPBE": 1.03, "ωB97M-V": 2.25}, {"member": "β-ZrF₄(100)", "note": "[surface] + Hacnac → [vacancy] + ZrF₃(acnac) + HF.", "r²SCAN+rVV10": 3.29, "HSE06-D3(BJ)": 2.93, "rev-vdW-DF2": 2.5, "RPBE": 0.84, "ωB97M-V": 3.29}, {"member": "β-ZrF₄(100) with one added ZrF₄ unit", "note": "[surface] + Hacnac → [vacancy] + ZrF₃(acnac) + HF. It starts from a rebuilt surface, 0.06 eV below the prepared one in r²SCAN+rVV10, in which the Zr atom has 6 F as neighbours. HSE06-D3(BJ), rev-vdW-DF2 and above all RPBE put the prepared surface below the rebuilt one, which shifts their values wherever only one side is rebuilt.", "r²SCAN+rVV10": 1.94, "HSE06-D3(BJ)": 1.37, "ωB97M-V": 1.92}]}, {"quantity": "the energy of the whole removal from the bulk crystal, in eV", "methods_and_checks": ["A model of a step in thermal atomic layer etching. Materials and reagents are varied systematically, so this pair needn't be a known or workable etch. Each value is the energy of its equation's right side less the left, so a large positive one is a very unfavourable step. What isn't in square brackets is a gas. Each gas is the one written molecule, though some would condense or form dimers, as those of Al and Ga do strongly. Plane-wave PAW DFT, with no zero-point terms. Learned potentials proposed the structures, r²SCAN+rVV10 converged them, and any other method is a single point on those. RPBE has no dispersion term, so can put a state that dispersion binds, as it does a large adsorbed molecule, far too high. This sort missed our check against the temperatures at which chlorosilanes and TiCl₄ begin to etch fluoride powders, which tests only an order. Over 17 cases, the energy of an atom's whole removal from one flat face in r²SCAN+rVV10 put 28 of 38 like pairs (74%) in the measured order, where the mark was 75% and chance gives 50%. Those cases rest on seven slabs, and no other ligand or sort of surface was tested. With two or more ligands on the atom, one search alone can miss a far lower form. "], "members": [{"member": "GaF₃(01-12) at its fivefold site", "note": "[Ga's share of the crystal] + Hacnac → GaF₂(acnac) + HF. It doesn't depend on the face.", "r²SCAN+rVV10": 1.77, "HSE06-D3(BJ)": 1.38, "rev-vdW-DF2": 1.22, "RPBE": 0.35, "ωB97M-V": 1.59}, {"member": "HfF₄(100)", "note": "[Hf's share of the crystal] + Hacnac → HfF₃(acnac) + HF. It doesn't depend on the face.", "r²SCAN+rVV10": 2.47, "HSE06-D3(BJ)": 2.12, "rev-vdW-DF2": 1.83, "RPBE": 0.59, "ωB97M-V": 2.47}, {"member": "InF₃(01-12)", "note": "[In's share of the crystal] + Hacnac → InF₂(acnac) + HF. It doesn't depend on the face.", "r²SCAN+rVV10": 2.7, "HSE06-D3(BJ)": 2.35, "rev-vdW-DF2": 2.12, "RPBE": 1.32, "ωB97M-V": 2.51}, {"member": "LaF₃(0001)", "note": "[La's share of the crystal] + Hacnac → LaF₂(acnac) + HF. It doesn't depend on the face.", "r²SCAN+rVV10": 4.58, "HSE06-D3(BJ)": 4.32, "rev-vdW-DF2": 3.99, "RPBE": 2.56, "ωB97M-V": 4.64}, {"member": "LiF(100)", "note": "[Li's share of the crystal] + Hacnac → Li(acnac) + HF. It doesn't depend on the face.", "r²SCAN+rVV10": 2.71, "HSE06-D3(BJ)": 2.77, "rev-vdW-DF2": 2.5, "RPBE": 2.07, "ωB97M-V": 2.61}, {"member": "MgF₂(110)", "note": "[Mg's share of the crystal] + Hacnac → MgF(acnac) + HF. It doesn't depend on the face.", "r²SCAN+rVV10": 3.73, "HSE06-D3(BJ)": 3.56, "rev-vdW-DF2": 3.29, "RPBE": 2.57, "ωB97M-V": 3.54}, {"member": "ScF₃(100) at its fivefold site", "note": "[Sc's share of the crystal] + Hacnac → ScF₂(acnac) + HF. It doesn't depend on the face. Its own record lists a doubt.", "r²SCAN+rVV10": 3.16, "HSE06-D3(BJ)": 3.05, "rev-vdW-DF2": 2.74, "RPBE": 2.11, "ωB97M-V": 3.14}, {"member": "SnF₄(001)", "note": "[Sn's share of the crystal] + Hacnac → SnF₃(acnac) + HF. It doesn't depend on the face.", "r²SCAN+rVV10": 1.42, "HSE06-D3(BJ)": 1.06, "rev-vdW-DF2": 0.91, "RPBE": -0.01, "ωB97M-V": 1.26}, {"member": "SrF₂(111)", "note": "[Sr's share of the crystal] + Hacnac → SrF(acnac) + HF. It doesn't depend on the face.", "r²SCAN+rVV10": 4.59, "HSE06-D3(BJ)": 4.48, "rev-vdW-DF2": 4.22, "RPBE": 3.37, "ωB97M-V": 4.52}, {"member": "ZnF₂(110)", "note": "[Zn's share of the crystal] + Hacnac → ZnF(acnac) + HF. It doesn't depend on the face.", "r²SCAN+rVV10": 2.24, "HSE06-D3(BJ)": 1.97, "rev-vdW-DF2": 1.71, "RPBE": 0.96, "ωB97M-V": 2.12}, {"member": "α-AlF₃(01-12) at its fivefold site", "note": "[Al's share of the crystal] + Hacnac → AlF₂(acnac) + HF. It doesn't depend on the face.", "r²SCAN+rVV10": 2.35, "HSE06-D3(BJ)": 2.04, "rev-vdW-DF2": 1.89, "RPBE": 1.02, "ωB97M-V": 2.18}, {"member": "α-AlF₃(01-12) at its sixfold site", "note": "[Al's share of the crystal] + Hacnac → AlF₂(acnac) + HF. It doesn't depend on the face.", "r²SCAN+rVV10": 2.35, "HSE06-D3(BJ)": 2.04, "rev-vdW-DF2": 1.89, "RPBE": 1.02, "ωB97M-V": 2.18}, {"member": "α-AlF₃(01-12) with one added AlF₃ unit", "note": "[Al's share of the crystal] + Hacnac → AlF₂(acnac) + HF. It doesn't depend on the face.", "r²SCAN+rVV10": 2.35, "HSE06-D3(BJ)": 2.04, "rev-vdW-DF2": 1.89, "RPBE": 1.02, "ωB97M-V": 2.18}, {"member": "β-ZrF₄(100)", "note": "[Zr's share of the crystal] + Hacnac → ZrF₃(acnac) + HF. It doesn't depend on the face.", "r²SCAN+rVV10": 2.43, "HSE06-D3(BJ)": 2.12, "rev-vdW-DF2": 1.83, "RPBE": 0.57, "ωB97M-V": 2.42}, {"member": "β-ZrF₄(100) with one added ZrF₄ unit", "note": "[Zr's share of the crystal] + Hacnac → ZrF₃(acnac) + HF. It doesn't depend on the face.", "r²SCAN+rVV10": 2.43, "HSE06-D3(BJ)": 2.12, "rev-vdW-DF2": 1.83, "RPBE": 0.57, "ωB97M-V": 2.42}], "agreement": {"margin": 0.03, "all methods but RPBE": {"on_each_member's_sign": {"agree": 15, "disagree": 0}, "on_each_pair's_order": {"agree": 88, "disagree": 10, "too_close_to_tell": 7}}, "all methods": {"on_each_member's_sign": {"agree": 14, "disagree": 0, "too_close_to_tell": 1}, "on_each_pair's_order": {"agree": 84, "disagree": 13, "too_close_to_tell": 8}}, "HSE06-D3(BJ) against r²SCAN+rVV10": {"on_each_member's_sign": {"agree": 15, "disagree": 0}, "on_each_pair's_order": {"agree": 97, "disagree": 0, "too_close_to_tell": 8}, "mean_difference": -0.257, "mean_absolute_difference_as_percent_of_the_mean_size": 9.6, "mean_absolute_difference_in_changes_between_members_as_percent_of_their_mean_size": 13.2}, "rev-vdW-DF2 against r²SCAN+rVV10": {"on_each_member's_sign": {"agree": 15, "disagree": 0}, "on_each_pair's_order": {"agree": 88, "disagree": 9, "too_close_to_tell": 8}, "mean_difference": -0.495, "mean_absolute_difference_as_percent_of_the_mean_size": 18.0, "mean_absolute_difference_in_changes_between_members_as_percent_of_their_mean_size": 12.6}, "ωB97M-V against r²SCAN+rVV10": {"on_each_member's_sign": {"agree": 15, "disagree": 0}, "on_each_pair's_order": {"agree": 99, "disagree": 0, "too_close_to_tell": 6}, "mean_difference": -0.1, "mean_absolute_difference_as_percent_of_the_mean_size": 3.9, "mean_absolute_difference_in_changes_between_members_as_percent_of_their_mean_size": 9.9}, "RPBE against r²SCAN+rVV10": {"on_each_member's_sign": {"agree": 14, "disagree": 0, "too_close_to_tell": 1}, "on_each_pair's_order": {"agree": 84, "disagree": 12, "too_close_to_tell": 9}, "mean_difference": -1.41, "mean_absolute_difference_as_percent_of_the_mean_size": 51.3, "mean_absolute_difference_in_changes_between_members_as_percent_of_their_mean_size": 41.5}}}]}